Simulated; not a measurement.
{"formula": "CsRbCuBr4", "space_group": "P2_1", "property": "relaxed structure and formation energy", "method": {"name": "r²SCAN+U+rVV10 (U = 3 eV on Cu)", "program": "dft", "known_error": "On oxides, oxysalts and halides of mono- and divalent Cu in our tests, each left out of the fit of its elements' energies, it missed measured formation enthalpies by 0.02 eV per atom on average. Its competing phases and elements may have used any of our builds. Put on one zero, their energies agreed within 0.13 meV per atom in nine of ten, but about one magnetic run in fifty ended in another state."}, "notes": ["DFT took every step of the relaxation. No distortion of lower symmetry was looked for, except any that an order of spins or orbitals brings, so the crystal may be unstable against one.", "The hull is built from a list of measured and predicted phases of these elements, in the same method. Most of those were relaxed by a learned potential and then loosely by DFT, which in a few left the potential's cell as it was.", "The energies of the metals with a U, and of O₂, F₂ and Cl₂, each have a shift that is fitted to measured formation enthalpies.", "A label such as Br1 counts that element's sites, in the structure's order.", "The formation energy is relative to bcc Cs, bcc Rb, Cu's fitted energy and solid Br₂.", "Our list of phases has no other structure of this formula, so none was compared.", "Its gap is called direct or indirect in the zone of the magnetic cell, which is twice as large as the crystal's primitive cell and folds its bands.", "In our tests on five chlorides and bromides, the gap in r²SCAN with a U was up to 1.5 eV too narrow.", "r²SCAN+U+rVV10 can choose the wrong magnetic order, or give one to a crystal that really has none."], "caution": "Some of these results are doubtful; see the notes after them.", "structure": {"cell": {"a": 6.517, "b": 7.68, "c": 9.824, "beta": 101.87}, "sites": [["Cs", "2a", 0.2318, 0, 0.4122], ["Rb", "2a", 0.3318, 0.4871, 0.0465], ["Cu", "2a", 0.1213, 0.0163, 0.7893], ["Br", "2a", 0.1934, 0.0269, 0.0383], ["Br", "2a", 0.2054, 0.5128, 0.3705], ["Br", "2a", 0.2546, 0.7395, 0.7474], ["Br", "2a", 0.2913, 0.2734, 0.7312]], "relaxed_in": "r²SCAN+U+rVV10 (U = 3 eV on Cu)", "before_relaxation": {"source": "a calculated one from the Alexandria database", "space_group": "P2_1/m", "cell": {"a": 7.129, "b": 7.504, "c": 10.41, "beta": 108.04}, "sites": [["Cs", "2e", 0.2244, 0.25, 0.4109], ["Rb", "2e", 0.6701, 0.25, 0.9607], ["Cu", "2e", 0.0989, 0.25, 0.7889], ["Br", "2e", 0.1954, 0.25, 0.0335], ["Br", "2e", 0.7603, 0.25, 0.6486], ["Br", "4f", 0.2596, 0.5086, 0.7322]]}}, "values": {"formation_energy_eV_per_atom": -1.356, "energy_above_hull_meV_per_atom": 14, "band_gap_eV": 0.59, "gap_is_direct": false, "least_direct_gap_eV": 0.61, "density_g_per_cm3": 4.15, "volume_Å3_per_atom": 34.37, "magnetic_order": "antiferromagnetic", "kind_of_order_is_decided_in_this_method": true, "net_moment_μB_per_formula_unit": 0.0, "dimensions_of_bonding": 3, "is_polar": true, "nearest_neighbours_Å": {"Cu–Br": 2.36, "Rb–Br": 3.37, "Cs–Br": 3.64}, "neighbours": {"Cs": "11 Br at 3.64 to 4.38 Å and 1 Cu at 3.92 Å", "Rb": "9 Br (8 at 3.37 to 3.66 and 1 at 4.24 Å) and 2 Cu at 3.60 and 3.65 Å [1 more Br at 5.05 Å]", "Cu": "4 Br at 2.36 to 2.40 Å [CuBr₄ tetrahedron, angles 101 to 130°]", "Br1": "1 Cu at 2.40 Å, 4 Rb (3 at 3.37 to 3.64 and 1 at 4.24 Å) and 1 Cs at 3.64 Å", "Br2": "1 Cu at 2.37 Å, 1 Rb at 3.45 Å and 4 Cs at 3.76 to 3.96 Å", "Br3": "1 Cu at 2.36 Å, 2 Rb at 3.47 and 3.57 Å and 3 Cs (1 at 3.72, 1 at 3.83 and 1 at 4.38 Å)", "Br4": "1 Cu at 2.39 Å, 2 Rb at 3.47 and 3.66 Å and 3 Cs (1 at 3.72, 1 at 3.83 and 1 at 4.06 Å)"}, "lowest_mixture_of_other_formulas": [{"formula": "CsCuBr3", "space_group": "C222_1", "share_of_atoms": 0.714, "formation_energy_eV_per_atom": -1.125, "structure_is_from": "the Materials Project"}, {"formula": "RbBr", "space_group": "Pm-3m", "share_of_atoms": 0.286, "formation_energy_eV_per_atom": -1.985, "structure_is_from": "the Materials Project"}], "energy_above_that_mixture_meV_per_atom": 14}, "notes_on_the_results": {"notes": ["The crystal's relaxation began in space group P2_1/m with 14 atoms in the primitive cell, and didn't keep that symmetry.", "The RbBr in the mixture lies 3 meV per atom below its usual form, which is in space group Fm-3m (COD 9009737).", "Occupations of the d shells' natural orbitals, out of 1 for each spin, with U = 3 eV on Cu: Cu, majority 1.00 × 5 and minority 1.00 × 4, 0.54.", "The electrons with a U may settle in several states, and this is the lowest that a search found in this cell."]}, "run_times": {"relaxation_and_ground_state": ["The learned potential PET-MAD, first guess at the structure, which DFT may not use (14 atoms): 21 s on 4 vCPUs (AMD EPYC).", "r²SCAN+U+rVV10 single point, 8 runs (14 atoms): from 30 s (36 k-points, light settings) to 68 s (24 k-points, spin-polarised) on 4 vCPUs (Intel Xeon), summing to 6.0 min.", "r²SCAN+U+rVV10 single point, 44 runs (spin-polarised): from 8 s (14 atoms, 24 k-points) to 1.7 min (28 atoms, 48 k-points) on 16 vCPUs, summing to 24 min.", "r²SCAN+U+rVV10 search for the lowest filling of the orbitals, 6 runs (spin-polarised, light settings): from 64 s to 8.2 min (both of those: 14 atoms, 6 k-points) on 4 vCPUs (Intel Xeon), summing to 21 min.", "r²SCAN+U+rVV10 relaxation, 7 runs (spin-polarised): from 9 s (14 atoms, 24 k-points, 2 steps) to 2.3 min (28 atoms, 48 k-points, 7 steps) on 16 vCPUs, summing to 5.4 min.", "r²SCAN+U+rVV10 single point with band energies, 2 runs (28 atoms, 48 k-points, spin-polarised): 2.8 min (bands at 37 k-points) and 3.5 min (bands at 64 k-points) on 16 vCPUs (Intel Xeon).", "Together these used 11 vCPU-hours."]}}